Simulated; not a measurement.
{"formula": "Mg12RuIn6", "space_group": "R-3", "property": "Bader charges", "method": {"name": "r²SCAN, with Bader's analysis of the density", "program": "our DFT code", "known_error": "In our tests on over 100 crystals, our DFT code's and VASP's mean charges of an element differed by 0.01 e in the median, and by about 0.3 e at most, in perchlorates, where our DFT code's match a calculation with all the electrons."}, "notes": ["Sites are numbered by element in the order of the structure's list, and are given only where an element's atoms differ by 0.05 e or more.", "A Bader charge is not an oxidation state: in a salt it's usually smaller, and in an alloy it also counts how the atoms share the space.", "Our own script averages the atoms' charges, and gives any maximum of the density on a bond between two like atoms of a non-metal or metalloid to those atoms.", "Electrons between the atoms, as in an electride, count as an atom's unless the density has a maximum there."], "structure": {"cell": {"a": 10.532, "c": 12.935}, "sites": [["Mg", "18f", 0.0366, 0.1787, 0.8234], ["Mg", "18f", 0.0618, 0.8533, 0.4092], ["Ru", "3a", 0, 0, 0], ["In", "18f", 0.0301, 0.4321, 0.7094]], "relaxed_in": "r²SCAN", "starting_structure": "a calculated one from the Alexandria database"}, "values": {"mean_charges_e": {"Mg": 1.3, "Ru": -2.91, "In": -2.11}, "charges_of_unlike_sites_e": {"Mg1": 1.32, "Mg2": 1.27}, "mean_basin_volumes_Å3": {"Mg": 9.7, "Ru": 38.7, "In": 43.1}}, "ground_state": {"method": "r²SCAN", "program": "our DFT code", "energy_above_hull_meV_per_atom": 47, "magnetic_order": "none"}, "run_times": {"this_property": ["Our DFT code, r²SCAN single point with Bader charges (19 atoms, 250 k-points): 30 s on 16 vCPUs (Intel Xeon)."]}}